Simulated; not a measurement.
{"formula": "Li3USn2S6", "space_group": "C2/m", "property": "magnetic ordering temperature, exchange couplings and magnons", "method": {"name": "r²SCAN fit to collinear orders' energies, with a classical Monte Carlo", "program": "The DFT code and UppASD 6.0.2", "known_error": "Our tests had too few crystals with such spins to give its error."}, "notes": ["These values belong to the calculated collinear order, which may well not be the real one, and another order would have others.", "The couplings are from the energies of collinear orders, with the relaxed crystal held. 10 runs were made, in cells of up to 24 atoms. The k-meshes have 40 to 48 points.", "The Curie–Weiss temperature is much rougher than an ordering temperature, and can have the wrong sign where couplings compete.", "With the same couplings, quantum spins S would have mean-field and Curie–Weiss temperatures (S + 1)/S times as large as these classical ones.", "The remaining notes are on the crystal's structure and ground state.", "A partly filled 5f shell has several states in r²SCAN, and a calculation can end in one that is up to 0.1 eV per atom above the lowest, with another gap and another ranking of the magnetic orders.", "The ground state's moments on uranium are the spins alone, without the orbital moments that spin–orbit coupling brings. The real moments on uranium, and their order, may be quite different, or they may vanish.", "r²SCAN puts the filled 5f levels of uranium too high and the empty ones too low, so the real gap may be much wider than r²SCAN's.", "With spin–orbit coupling a gap in r²SCAN is usually too narrow, so it needn't be nearer the real one than the gap without.", "r²SCAN can choose the wrong magnetic order, or give one to a crystal that really has none."], "caution": "Some of these results are doubtful; see the notes after them.", "structure": {"cell": {"a": 6.962, "b": 12.268, "c": 6.469, "beta": 110.17}, "sites": [["Li", "2a", 0, 0, 0], ["Li", "4g", 0, 0.3548, 0], ["U", "2d", 0, 0.5, 0.5], ["Sn", "4h", 0, 0.1702, 0.5], ["S", "4i", 0.2649, 0, 0.7418], ["S", "8j", 0.2325, 0.3473, 0.7518]], "relaxed_in": "r²SCAN", "starting_structure": "a calculated one from the Alexandria database"}, "values": {"neel_temperature_K": null}, "ground_state": {"method": "r²SCAN", "program": "dft", "energy_above_hull_meV_per_atom": 49, "magnetic_order": "antiferromagnetic"}, "notes_on_the_results": {"notes": ["Because of the f moments of U, none of the figures below is given as a value.", "They are fitted to E = −Σ J e·e over pairs of unit vectors, so a positive J favours parallel spins. There are 5 couplings, out to 8.7 Å, which take in those of longer bonds. They have as many terms as there are energies, so nothing tests the fit. The spins are U 1.0 μB, by the orders' net moments. Spin–orbit coupling is left out, and the functional describes the f moments of U badly, so what follows may be far from the truth.", "The chief couplings in meV, each with the first atom's number of such neighbours and how their spins lie: U–U −0.10 (2 at 6.47 Å, opposed), −0.21 (2 at 6.96 Å, parallel), −0.23 (4 at 7.05 Å, opposed), −0.29 (2 at 7.70 Å, opposed), −0.07 (4 at 8.72 Å, parallel).", "All of one atom's couplings add up to: U +1.00 meV. In such a sum each counts as positive where it favours this order. In the model, parallel spins lie 1.7 meV per spin above this order, with the structure held.", "Cooled in UppASD, the model ends in a spiral or canted state, 0.02 meV per spin below this order. That gain is 3.4% of the cooled state's energy. In that state the U–U pairs at 6.96 Å that are parallel in this order have a mean cosine of 0.00, and the U–U pairs at 7.05 Å that are opposed in this order have a mean cosine of −0.71.", "In a classical Monte Carlo (UppASD) the cooled state orders at 2.0 K, against 4.0 K in mean field. That state isn't the collinear order that was calculated. The Curie–Weiss temperature is −9.3 K for these classical spins."]}, "run_times": {"this_property": ["r²SCAN single point, 10 runs (24 atoms, spin-polarised): from 7 s to 31 s (both of those: 40 k-points) on 16 vCPUs, summing to 3.4 min.", "UppASD, classical Heisenberg Monte Carlo temperature scan with the model's ground state (2 spins and 14 couplings per cell, supercells of some thousands of spins): 24 s on 16 vCPUs (AMD EPYC).", "Together these used 60 vCPU-minutes."]}}